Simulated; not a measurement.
{"material": "amorphous Ge₃₂Te₃₅S₃₃", "nominal_atomic_percent": {"Ge": 32.0, "S": 33.0, "Te": 35.0}, "how_its_cells_were_made": "A learned potential (a NEP) cooled 6 melts of about 100 atoms (starting temperature 1200 K) at 0.7 K/ps, under 0.3 GPa, and another, PET-MAD, annealed them. VASP, in r²SCAN+rVV10 without spin, then relaxed each glass's atoms and volume at 0 K. The melts were cooled under a load, which was chosen to bring six trial glasses near their measured densities. So fast a quench leaves more disorder than a real glass has, and the composition may really crystallise or unmix.", "cell": "Number 4 of 6. One cell's values scatter about the glass's.", "atoms_in_the_cell": {"Ge": 32, "S": 33, "Te": 35}, "structure": {"method": "A learned potential's quench, last relaxed in r²SCAN+rVV10 by our DFT code.", "cubic_cell_side_angstrom": 14.423, "positions_angstrom": {"Ge": [[12.87, 5.6, 9.84], [2.74, 10.66, 0.95], [6.68, 9.25, 12.01], [9.61, 0.25, 14.17], [14.38, 11.64, 12.75], [8.2, 1.27, 11.29], [4.25, 13.23, 3.53], [4.33, 5.92, 8.93], [2.31, 0.46, 3.9], [4.82, 6.44, 12.51], [8.64, 2.17, 4.61], [6.54, 4.0, 6.78], [7.62, 11.13, 0.5], [10.51, 13.42, 10.78], [10.22, 7.7, 9.06], [7.35, 4.19, 12.56], [8.17, 12.69, 4.11], [11.61, 8.84, 3.97], [13.5, 8.28, 0.72], [12.61, 5.75, 3.72], [4.41, 9.52, 5.2], [13.52, 3.0, 7.69], [5.94, 0.75, 5.93], [13.45, 1.75, 3.75], [1.77, 0.61, 7.49], [6.74, 10.75, 5.07], [10.25, 6.03, 12.16], [3.72, 12.78, 12.88], [7.83, 9.5, 8.42], [9.82, 7.45, 0.99], [1.24, 5.73, 7.89], [6.76, 8.4, 2.82]], "S": [[2.34, 1.85, 5.73], [6.09, 8.92, 9.69], [12.36, 7.37, 8.53], [4.67, 13.4, 5.93], [1.5, 7.78, 7.18], [8.91, 7.87, 7.28], [3.02, 13.02, 0.56], [14.2, 4.78, 6.52], [7.81, 6.71, 1.71], [9.8, 7.95, 13.2], [4.91, 7.65, 3.85], [6.18, 2.1, 4.04], [7.37, 11.29, 7.21], [3.78, 5.16, 11.0], [5.67, 2.08, 7.66], [10.79, 6.88, 4.61], [4.53, 8.6, 12.62], [12.48, 5.97, 12.02], [7.16, 3.1, 10.62], [7.45, 0.82, 13.34], [8.15, 9.09, 4.42], [8.12, 0.03, 5.75], [9.47, 5.87, 10.09], [0.64, 5.55, 10.04], [8.69, 3.63, 6.37], [6.97, 6.28, 12.02], [11.95, 3.71, 9.12], [0.65, 1.95, 8.92], [6.47, 5.64, 8.27], [0.16, 14.24, 3.55], [3.12, 4.55, 7.69], [5.88, 10.04, 1.6], [9.5, 4.24, 13.27]], "Te": [[11.41, 10.67, 5.83], [7.5, 13.63, 1.78], [10.17, 12.2, 13.06], [2.29, 10.79, 11.93], [2.57, 2.37, 2.08], [9.7, 9.99, 10.16], [8.16, 13.8, 9.58], [1.22, 7.44, 13.7], [0.5, 12.9, 6.65], [3.81, 14.01, 9.03], [3.4, 0.62, 11.59], [3.58, 8.39, 8.52], [13.04, 9.73, 11.58], [10.53, 9.83, 1.77], [14.31, 10.99, 0.88], [6.21, 11.95, 12.63], [11.58, 1.38, 1.91], [12.15, 1.56, 6.05], [1.62, 4.74, 14.03], [13.92, 14.03, 11.97], [0.71, 0.97, 14.22], [0.48, 3.86, 3.16], [13.71, 3.19, 13.37], [1.62, 11.82, 9.04], [10.79, 1.45, 11.71], [10.17, 3.62, 2.57], [14.12, 8.11, 3.41], [10.83, 12.68, 4.08], [11.77, 5.62, 1.09], [4.56, 5.65, 0.53], [5.37, 4.36, 4.46], [5.85, 3.22, 0.02], [2.64, 11.08, 3.73], [13.34, 10.67, 8.99], [12.22, 13.24, 8.75]]}}, "density": {"method": "The volume that VASP's r²SCAN+rVV10 gave after the learned potential's quench.", "known_error": "It was about 4% under the measured density in 32 chalcogenide glasses and films.", "g_per_cm3": 4.34}, "thermal_conductivity": {"method": "Calculated by the harmonic theory of Allen and Feldman, in r²SCAN+rVV10 without spin, by our plane-wave PAW DFT code. That relaxed the cell's atoms again at its volume, to 0.003 eV/Å, and found its force constants by perturbation theory, at 300 eV and Γ. They were interpolated to 4×4×4 wavevectors, with the long-ranged forces of the Born charges. A mode's diffusivity sums its couplings to the others by the heat flux, and we gave that sum's delta function a Gaussian's standard deviation of 0.45 meV, which is four spacings of the lower half of the modes. The modes have Bose–Einstein statistics, and the structure is frozen at every temperature. Anharmonicity, the long free paths of sound waves, any electrons' heat and a film's interfaces are left out.", "known_error": "It usually reads low, and it failed its check on changes. For about 35 chalcogenide glasses and films at room temperature, it gave a median of about 0.75 of the measured value, and 0.6 to 1.15 for eight in ten. Most bulk selenides read about 0.7, as did Ge₂Sb₂Te₅, the best-measured film, while one laboratory's films and two Te-rich glasses mostly read high. It followed the changes among bulk Ge–Ga–Se glasses, but among like tellurides it did worse than assuming none. Other temperatures are unchecked, and many such glasses soften or crystallise below 600 K.", "at_300_k_w_per_m_k": 0.144, "along_x_y_and_z_at_300_k_w_per_m_k": [0.143, 0.14, 0.147], "by_temperature_w_per_m_k": {"100 K": 0.127, "150 K": 0.136, "200 K": 0.14, "250 K": 0.142, "300 K": 0.144, "400 K": 0.145, "500 K": 0.146, "600 K": 0.146}}, "dielectric_response": {"method": "Perturbation theory in r²SCAN+rVV10 by our DFT code, on one shifted k-point, with the ions' part from the harmonic modes at Γ. One soft mode can dominate that part in a cell.", "known_error": "These weren't checked against measurements, and defect levels in a quenched cell's gap can inflate them. In 99 chalcogenide cells the electronic constant was a median 6% above that of a method in VASP, and the static one 9%. In this cell, the program warned that the k-points may be too few for this response.", "electronic_dielectric_constant": 10.2, "static_dielectric_constant": 16.8, "mean_born_charges_e": {"Ge": 2.4, "S": -1.89, "Te": -0.42}}, "run_times": ["r²SCAN+rVV10 relaxation, perturbation theory with a field and Allen–Feldman sums in our DFT code (100 atoms): 567 s on 16 vCPUs (AMD EPYC)."]}